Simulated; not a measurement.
{"formula": "TaMnIrAl", "space_group": "F-43m", "property": "Mössbauer parameters", "of": {"nucleus": "193Ir"}, "method": {"name": "r²SCAN", "program": "dft", "known_error": "In our tests its isomer shifts missed 7 measured ones by 0.12 mm/s on average, of a range of 2.5, but none was in an alloy."}, "notes": ["The parameters are for atoms at rest. They are calculated with harder PAW data than usual. Velocities are for the γ ray of 73 keV.", "The isomer shift is against Ir metal, from the density at the nucleus by a straight line that is fitted to the measured shifts of 7 sites. So few sites make the known error itself unsure, and five of them are complex ions, which we calculated in salts of our own choice.", "The line was fitted to shifts from −2.26 to +0.26 mm/s, so one outside that range may be further off.", "The values leave out spin–orbit coupling.", "The remaining notes are on the crystal's structure and ground state.", "In an intermetallic compound, boride, carbide or silicide of a transition metal, the gap in r²SCAN can be too wide as well as too narrow."], "structure": {"cell": {"a": 6.078}, "sites": [["Ta", "4a", 0, 0, 0], ["Mn", "4c", 0.25, 0.25, 0.25], ["Ir", "4d", 0.75, 0.75, 0.75], ["Al", "4b", 0.5, 0.5, 0.5]], "relaxed_in": "r²SCAN", "starting_structure": "a calculated one from the Open Quantum Materials Database"}, "values": {"sites": {"Ir": {"isomer_shift_mm_per_s": 0.97, "quadrupole_splitting_mm_per_s": 0}}}, "ground_state": {"method": "r²SCAN", "program": "dft", "energy_above_hull_meV_per_atom": 0, "magnetic_order": "none"}, "notes_on_the_results": {"notes": ["By Löwdin's projections, Ir's d orbitals hold 7.96 electrons. These counts move charge from anions to cations, so they compare only between sites with like neighbours, and to about 0.03 electron."]}, "run_times": {"this_property": ["r²SCAN single point with electric field gradients (4 atoms, 9×9×9 k-mesh, 800 eV cutoff): 11 s on 4 vCPUs (AMD EPYC).", "r²SCAN single point (4 atoms, 9×9×9 k-mesh): 5 s on 4 vCPUs (AMD EPYC).", "Together these used 64 vCPU-seconds."]}}